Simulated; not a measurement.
{"formula": "V8Ga", "space_group": "Fmmm", "property": "plasma frequency and Fermi velocity", "method": {"name": "r²SCAN", "program": "The DFT code and BoltzTraP2 26.3.1", "known_error": "In our tests on 28 metals, its plasma frequencies missed the measured ones by 13% in the median and were mostly too high, most of all in the magnets Fe and FeSn, at 1.7 and 2.6 times the measured."}, "notes": ["BoltzTraP2 interpolated the bands from 3714 irreducible k-points. The sums over the Fermi surface are at 300 K, without spin–orbit coupling. The plasma frequency is Drude's, unscreened. All electrons are taken to have one mean free path λ, which isn't calculated. Correlations that make electrons heavier are left out.", "These are the figures of the magnetic order that is given, and can change much with that order.", "The remaining notes are on the crystal's structure and ground state.", "r²SCAN can give a metal moments that are too large, or that the real one lacks, and can choose the wrong order."], "caution": "The crystal's structure or ground state is in some doubt; see the notes after the results.", "structure": {"cell": {"a": 4.229, "b": 9.031, "c": 12.838}, "sites": [["V", "8h", 0, 0.3241, 0], ["V", "8i", 0, 0, 0.3388], ["V", "16m", 0, 0.1636, 0.1713], ["Ga", "4a", 0, 0, 0]], "relaxed_in": "r²SCAN", "starting_structure": "a calculated one from the Alexandria database"}, "values": {"plasma_frequency_eV": 2.55, "rms_fermi_velocity_1e5_m_per_s": 1.81, "resistivity_times_mean_free_path_1e-16_ohm_m2": 15.4, "lowest_plasma_frequency_eV": 2.48, "highest_plasma_frequency_eV": 2.63, "resistivity_times_mean_free_path_along_best_axis_1e-16_ohm_m2": 14.4, "resistivity_times_mean_free_path_along_worst_axis_1e-16_ohm_m2": 16.1, "spin_polarisation_of_current_percent": -13}, "ground_state": {"method": "r²SCAN", "program": "dft", "energy_above_hull_meV_per_atom": 41, "magnetic_order": "ferrimagnetic", "kind_of_order_is_decided_in_this_method": false}, "notes_on_the_results": {"notes": ["The plasma frequency is 2.63 eV along a, 2.52 along b and 2.48 along c, with a root mean square of 2.55.", "The resistivity times λ is 14.4 × 10⁻¹⁶ Ω m² along a, 15.9 along b and 16.1 along c, with a harmonic mean of 15.4.", "The mean plasma frequency is 1.68 eV for the majority spin and 1.91 eV for the minority spin, which add in squares. In these sums the two spins have 0.44 and 0.59 states per eV and atom, with root-mean-square velocities of 1.82 and 1.80 × 10⁵ m/s. With one relaxation time, the current's spin polarisation is 13%, in favour of the minority spin.", "The remaining notes are on the crystal's structure and ground state.", "Another structure of this formula, one from Alexandria in space group I4/mmm, lies 7 meV per atom below the crystal.", "The magnetic order is undecided, since the lowest states are too close to rank with confidence.", "In its magnetic order, a distortion strains the crystal by up to 0.9% and shifts atoms by up to 0.02 Å, which is averaged out in the structure that is given."]}, "run_times": {"this_property": ["r²SCAN single point with band energies, 12 runs (9 atoms, 768 k-points, spin-polarised): from 32 s (bands at 182 k-points) to 77 s (bands at 742 k-points) on 16 vCPUs (Intel Xeon), summing to 10 min.", "BoltzTraP2, band interpolation and Boltzmann transport, 3 runs (9 atoms): from 6 s (15 bands, 182 irreducible k-points) to 17 s (16 bands, 1,277 irreducible k-points) on 4 vCPUs (AMD EPYC), summing to 30 s.", "BoltzTraP2, band interpolation and Boltzmann transport (9 atoms, 16 bands, 3,714 irreducible k-points): 39 s on 32 vCPUs (AMD EPYC).", "Together these used 3.2 vCPU-hours."]}}